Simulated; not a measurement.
{"material": "HgI₂ on Sb₂Te₂Se", "family": "stacked monolayers of unlike semiconductors", "design": {"first": "Sb2Te2Se", "second": "HgI2"}, "what": "The band offsets of one monolayer on another. The barrier for an electron is the second sheet's conduction edge less the first's, and for a hole the first's valence edge less the second's. Where a sheet's two faces are of different elements, the one named last faces the other sheet. A polar sheet's free structure may be given either way up. No sheet's stability was tested. Structures are Cartesian, in Å.", "method": "The programs are VASP 6.6.1 (our patched build r9) and our DFT code, both without spin polarisation. Each free sheet is relaxed in r²SCAN+rVV10 in VASP, within its structure type, after a rough relaxation in PBEsol. Its band edges against the vacuum are from HSE06 in VASP, plus a shift by spin–orbit coupling. Its r²SCAN edges, which are given for comparison, are also VASP's, without the coupling. For Sb₂Te₂Se, the spin–orbit shift is from r²SCAN in VASP. For HgI₂, the spin–orbit shift is from r²SCAN in VASP. A slightly strained common cell gives the spacing, the binding and the dipole that joining makes, which is added to the offsets. The stack is relaxed in r²SCAN+rVV10 in VASP, with no dipole correction, and then in our DFT code, with a dipole correction, to forces of 0.03 eV/Å. Its binding and dipole are from single points in r²SCAN+rVV10 in our DFT code, with a dipole correction and without spin–orbit coupling. The common cell stands for a twisted or incommensurate stack, on which the spacing and binding depend. The sheets' mixing of states and screening of each other are left out, as are excitons, and an alloy is one ordered cell. The check against measurements used only VASP, with spin–orbit shifts from r²SCAN, so the steps in our DFT code are untested against measurement.", "check_against_measurements": {"summary": "No barrier for electrons was scored against a measurement in this family. Five between dichalcogenides of Mo, W or Pt were missed by 0.07 eV on average (Baranowski 2017, Li 2021, Catanzaro 2023, Zhao 2024, Zhang 2025). The one that was found for another sheet, from MoS₂ into BN, is converted from two measurements for holes that disagree (Xing 2020, Huberich 2026), and the calculation is 1.3 eV under their mean. The barrier for holes failed its check, mostly through doubtful measurements that it missed by up to 2.8 eV, as from WSe₂ into SnS₂ (Zribi 2019). It was 0.4 to 0.5 eV too small into BN from three dichalcogenides (Ulstrup 2019, Sushko 2020, Magorrian 2022), and 0.4 too large from MoSe₂ into PbI₂ (Xiao 2020). From WS₂ into GaS it is 0.97 eV, against 0.58 for stoichiometric GaS and 0.92 for a sulphur-poor film (Lu 2021). The least change below is a guess from those misses. No binding energy was checked.", "properties": {"barrier for electrons": {"bar": "unchecked", "least_change_taken_as_resolved": "0.6 eV"}}, "failed": {"barrier for holes": "an error in a change of 1.12 eV, against a bar of 0.35 and 1.07 for predicting no change, mostly through three doubtful measurements among nine"}}, "caution": "Some of these results are doubtful; see the notes after them.", "first": {"name": "Sb2Te2Se", "formula": "Sb2Te2Se", "structure_type": "five planes, like Bi₂Te₃", "edges_against_the_facing_vacuum_eV": {"r2SCAN": {"valence": -5.104, "conduction": -4.239}, "HSE06": {"valence": -5.261, "conduction": -4.224}, "HSE06_with_spin_orbit_shift": {"valence": -5.204, "conduction": -4.442}}, "edges_in_this_cell's_zone": ["0.13 Å⁻¹ from Γ", "Γ"], "gap_eV": 0.762, "least_direct_gap_eV": 0.949, "vacuum_rise_from_far_to_facing_side_eV": 0.0, "before_relaxing": {"symbols": ["Te", "Sb", "Se", "Sb", "Te"], "cell": [[4.245, 0.0, 0.0], [-2.1225, 3.676278, 0.0], [0.0, 0.0, 18.845763]], "positions": [[0.0, 0.0, 7.0], [0.0, 2.450852, 8.415], [2.1225, 1.225426, 9.422881], [0.0, 0.0, 10.430763], [0.0, 2.450852, 11.845763]]}, "relaxed": {"symbols": ["Te", "Sb", "Se", "Sb", "Te"], "cell": [[4.186684, 0.0, 0.0], [-2.093342, 3.625775, 0.0], [0.0, 0.0, 21.052656]], "positions": [[0.0, 0.0, 7.0], [0.0, 2.417183, 8.733736], [2.093342, 1.208592, 10.526328], [-0.0, 0.0, 12.31892], [0.0, 2.417183, 14.052656]]}}, "second": {"name": "HgI2", "formula": "HgI2", "structure_type": "tetrahedra that share corners, as in red HgI₂", "edges_against_the_facing_vacuum_eV": {"r2SCAN": {"valence": -6.409, "conduction": -4.161}, "HSE06": {"valence": -6.797, "conduction": -3.962}, "HSE06_with_spin_orbit_shift": {"valence": -6.471, "conduction": -3.911}}, "edges_in_this_cell's_zone": ["0.04 Å⁻¹ from Γ", "0.04 Å⁻¹ from Γ"], "gap_eV": 2.56, "least_direct_gap_eV": 2.56, "vacuum_rise_from_far_to_facing_side_eV": -0.0, "before_relaxing": {"symbols": ["Hg", "I", "I"], "cell": [[4.357, 0.0, 0.0], [0.0, 4.357, 0.0], [0.0, 0.0, 17.43608]], "positions": [[0.0, 0.0, 8.71804], [2.1785, 0.0, 7.0], [0.0, 2.1785, 10.43608]]}, "relaxed": {"symbols": ["Hg", "I", "I"], "cell": [[4.359202, 0.0, 0.0], [0.0, 4.359202, 0.0], [0.0, 0.0, 17.593845]], "positions": [[0.0, 0.0, 8.796923], [2.179601, 0.0, 7.0], [0.0, 2.179601, 10.593845]]}}, "alignment": "type I, with both carriers lowest in Sb₂Te₂Se", "barriers_from_first_into_second_eV": {"electron": 0.595, "hole": 1.203}, "stack": {"principal_strains": [[0.0101, -0.0091], [0.0094, -0.0098]], "spacing_A": 3.559, "rigid_binding_meV_per_A2": 11.03, "rise_of_second_sheet_by_the_dipole_eV": 0.064, "before_relaxing": {"symbols": ["Te", "Sb", "Se", "Sb", "Te", "Te", "Sb", "Se", "Sb", "Te", "Te", "Sb", "Se", "Sb", "Te", "Te", "Sb", "Se", "Sb", "Te", "Te", "Sb", "Se", "Sb", "Te", "Te", "Sb", "Se", "Sb", "Te", "Te", "Sb", "Se", "Sb", "Te", "Te", "Sb", "Se", "Sb", "Te", "Te", "Sb", "Se", "Sb", "Te", "Te", "Sb", "Se", "Sb", "Te", "Te", "Sb", "Se", "Sb", "Te", "Te", "Sb", "Se", "Sb", "Te", "Te", "Sb", "Se", "Sb", "Te", "Te", "Sb", "Se", "Sb", "Te", "Te", "Sb", "Se", "Sb", "Te", "Hg", "I", "I", "Hg", "I", "I", "Hg", "I", "I", "Hg", "I", "I", "Hg", "I", "I", "Hg", "I", "I", "Hg", "I", "I", "Hg", "I", "I", "Hg", "I", "I", "Hg", "I", "I", "Hg", "I", "I", "Hg", "I", "I"], "cell": [[12.445402, 0.0, 0.0], [-6.222701, 18.312614, 0.0], [0.0, 0.0, 28.273501]], "positions": [[4.148467, 14.650091, 7.0], [4.148467, 12.20841, 8.733736], [2.074234, 13.42925, 10.526328], [4.148467, 14.650091, 12.31892], [4.148467, 12.20841, 14.052656], [6.222701, 10.987568, 7.0], [6.222701, 8.545887, 8.733736], [4.148467, 9.766727, 10.526328], [6.222701, 10.987568, 12.31892], [6.222701, 8.545887, 14.052656], [8.296934, 7.325046, 7.0], [8.296934, 4.883364, 8.733736], [6.222701, 6.104204, 10.526328], [8.296934, 7.325046, 12.31892], [8.296934, 4.883364, 14.052656], [10.371168, 3.662523, 7.0], [10.371168, 1.220841, 8.733736], [8.296934, 2.441682, 10.526328], [10.371168, 3.662523, 12.31892], [10.371168, 1.220841, 14.052656], [-0.0, 14.650091, 7.0], [-0.0, 12.20841, 8.733736], [-2.074234, 13.42925, 10.526328], [-0.0, 14.650091, 12.31892], [-0.0, 12.20841, 14.052656], [2.074234, 10.987568, 7.0], [2.074234, 8.545887, 8.733736], [-0.0, 9.766727, 10.526328], [2.074234, 10.987568, 12.31892], [2.074234, 8.545887, 14.052656], [4.148467, 7.325046, 7.0], [4.148467, 4.883364, 8.733736], [2.074234, 6.104204, 10.526328], [4.148467, 7.325046, 12.31892], [4.148467, 4.883364, 14.052656], [6.222701, 3.662523, 7.0], [6.222701, 1.220841, 8.733736], [4.148467, 2.441682, 10.526328], [6.222701, 3.662523, 12.31892], [6.222701, 1.220841, 14.052656], [8.296934, 0.0, 7.0], [2.074234, 15.870933, 8.733736], [-0.0, 17.091773, 10.526328], [8.296934, 0.0, 12.31892], [2.074234, 15.870933, 14.052656], [-4.148467, 14.650091, 7.0], [-4.148467, 12.20841, 8.733736], [6.222701, 13.42925, 10.526328], [-4.148467, 14.650091, 12.31892], [-4.148467, 12.20841, 14.052656], [-2.074234, 10.987568, 7.0], [-2.074234, 8.545887, 8.733736], [8.296934, 9.766727, 10.526328], [-2.074234, 10.987568, 12.31892], [-2.074234, 8.545887, 14.052656], [-0.0, 7.325046, 7.0], [-0.0, 4.883364, 8.733736], [-2.074234, 6.104204, 10.526328], [-0.0, 7.325046, 12.31892], [-0.0, 4.883364, 14.052656], [2.074234, 3.662523, 7.0], [2.074234, 1.220841, 8.733736], [-0.0, 2.441682, 10.526328], [2.074234, 3.662523, 12.31892], [2.074234, 1.220841, 14.052656], [4.148467, 0.0, 7.0], [-2.074234, 15.870933, 8.733736], [-4.148467, 17.091773, 10.526328], [4.148467, 0.0, 12.31892], [-2.074234, 15.870933, 14.052656], [0.0, 0.0, 7.0], [6.222701, 15.870933, 8.733736], [4.148467, 17.091773, 10.526328], [0.0, 0.0, 12.31892], [6.222701, 15.870933, 14.052656], [3.42135, 15.430512, 19.476578], [1.865675, 13.904461, 21.273501], [4.977026, 13.904461, 17.679656], [6.532701, 12.378409, 19.476578], [4.977026, 10.852358, 21.273501], [8.088376, 10.852358, 17.679656], [-2.80135, 15.430512, 19.476578], [-4.357026, 13.904461, 21.273501], [-1.245675, 13.904461, 17.679656], [0.31, 12.378409, 19.476578], [-1.245675, 10.852358, 21.273501], [1.865675, 10.852358, 17.679656], [3.42135, 9.326307, 19.476578], [1.865675, 7.800256, 21.273501], [4.977026, 7.800256, 17.679656], [6.532701, 6.274205, 19.476578], [4.977026, 4.748154, 21.273501], [8.088376, 4.748154, 17.679656], [9.644051, 3.222102, 19.476578], [8.088376, 1.696051, 21.273501], [11.199726, 1.696051, 17.679656], [-2.80135, 9.326307, 19.476578], [8.088376, 7.800256, 21.273501], [-1.245675, 7.800256, 17.679656], [0.31, 6.274205, 19.476578], [-1.245675, 4.748154, 21.273501], [1.865675, 4.748154, 17.679656], [3.42135, 3.222102, 19.476578], [1.865675, 1.696051, 21.273501], [4.977026, 1.696051, 17.679656], [6.532701, 0.17, 19.476578], [-1.245675, 16.956563, 21.273501], [1.865675, 16.956563, 17.679656], [0.31, 0.17, 19.476578], [4.977026, 16.956563, 21.273501], [-4.357026, 16.956563, 17.679656]]}, "relaxed": {"symbols": ["Te", "Sb", "Se", "Sb", "Te", "Te", "Sb", "Se", "Sb", "Te", "Te", "Sb", "Se", "Sb", "Te", "Te", "Sb", "Se", "Sb", "Te", "Te", "Sb", "Se", "Sb", "Te", "Te", "Sb", "Se", "Sb", "Te", "Te", "Sb", "Se", "Sb", "Te", "Te", "Sb", "Se", "Sb", "Te", "Te", "Sb", "Se", "Sb", "Te", "Te", "Sb", "Se", "Sb", "Te", "Te", "Sb", "Se", "Sb", "Te", "Te", "Sb", "Se", "Sb", "Te", "Te", "Sb", "Se", "Sb", "Te", "Te", "Sb", "Se", "Sb", "Te", "Te", "Sb", "Se", "Sb", "Te", "Hg", "I", "I", "Hg", "I", "I", "Hg", "I", "I", "Hg", "I", "I", "Hg", "I", "I", "Hg", "I", "I", "Hg", "I", "I", "Hg", "I", "I", "Hg", "I", "I", "Hg", "I", "I", "Hg", "I", "I", "Hg", "I", "I"], "cell": [[12.445402, 0.0, 0.0], [-6.222701, 18.312614, 0.0], [0.0, 0.0, 28.309911]], "positions": [[4.144907, 14.623769, 7.041572], [4.146567, 12.190538, 8.763384], [2.063217, 13.411751, 10.557736], [4.151412, 14.650594, 12.337576], [4.149211, 12.214589, 14.071343], [6.217371, 10.954574, 7.029896], [6.21765, 8.530483, 8.759787], [4.15033, 9.752863, 10.560104], [6.223883, 11.006113, 12.331981], [6.244194, 8.593472, 14.072449], [8.293535, 7.288587, 7.032582], [8.294247, 4.873737, 8.767726], [6.21533, 6.098863, 10.562761], [8.293262, 7.352718, 12.321458], [8.302127, 4.932626, 14.058374], [10.371247, 3.635405, 7.04547], [10.375379, 1.21153, 8.772501], [8.293484, 2.438612, 10.567365], [10.366875, 3.678149, 12.342264], [10.34831, 1.239088, 14.06883], [1.5e-05, 14.626081, 7.039011], [-0.003218, 12.191329, 8.762801], [-2.083439, 13.442466, 10.540359], [-0.002946, 14.650705, 12.349318], [0.001066, 12.221169, 14.078756], [2.072817, 10.954572, 7.041022], [2.071625, 8.525014, 8.776284], [-0.011237, 9.759614, 10.55465], [2.076405, 10.980059, 12.363055], [2.076095, 8.556579, 14.113657], [4.145207, 7.29391, 7.04362], [4.14196, 4.866545, 8.781886], [2.068909, 6.107319, 10.579774], [4.15145, 7.332976, 12.38337], [4.165885, 4.908915, 14.129101], [6.218551, 3.636177, 7.050082], [6.213998, 1.207759, 8.777306], [4.134308, 2.451686, 10.573795], [6.223315, 3.680377, 12.361688], [6.251097, 1.235373, 14.086258], [8.294317, -0.023921, 7.051993], [2.070328, 15.855274, 8.769607], [-0.0222, 17.086478, 10.559299], [8.297928, 0.004544, 12.335861], [2.083786, 15.865253, 14.059437], [-4.149949, 14.628956, 7.020408], [-4.148401, 12.203314, 8.750073], [6.235647, 13.433622, 10.537936], [-4.153458, 14.67993, 12.337546], [-4.15237, 12.274703, 14.056898], [-2.073642, 10.955606, 7.0223], [-2.07125, 8.536045, 8.757755], [8.302279, 9.780023, 10.540942], [-2.08119, 11.008765, 12.328396], [-2.100553, 8.604172, 14.064453], [0.001888, 7.293547, 7.037879], [0.004237, 4.87058, 8.777395], [10.379961, 6.108498, 10.559398], [-0.004903, 7.331352, 12.370712], [-0.027833, 4.913958, 14.114796], [2.07371, 3.642737, 7.041243], [2.073958, 1.214026, 8.779114], [0.011831, 2.451795, 10.568787], [2.072514, 3.678232, 12.406384], [2.067147, 1.253553, 14.127921], [4.147592, -0.015038, 7.038638], [-2.078064, 15.863684, 8.765248], [-4.145949, 17.117478, 10.552612], [4.146017, 0.020541, 12.377091], [-2.07738, 15.906668, 14.089361], [-0.001601, -0.016767, 7.038232], [6.225701, 15.863458, 8.761764], [4.164209, 17.085438, 10.556799], [-0.001841, 0.016622, 12.361155], [6.208511, 15.898293, 14.076232], [3.445222, 15.497551, 19.312438], [1.835407, 13.925446, 21.018435], [5.001257, 13.974095, 17.512844], [6.533033, 12.350793, 19.253216], [4.937128, 10.896858, 21.066472], [8.05061, 10.677443, 17.551608], [-2.748363, 15.445831, 19.267117], [-4.315004, 13.866525, 21.016751], [-1.242419, 13.920357, 17.438354], [0.294305, 12.372386, 19.231419], [-1.213781, 10.850671, 21.062534], [1.864571, 10.814271, 17.471133], [3.35338, 9.318395, 19.333646], [1.89312, 7.838365, 21.239144], [4.9309, 7.649429, 17.681039], [6.466268, 6.269815, 19.602301], [4.951607, 4.741387, 21.422549], [8.068865, 4.676671, 17.901097], [9.683281, 3.210786, 19.701136], [8.098566, 1.637731, 21.419107], [11.259534, 1.822883, 17.816032], [-2.823342, 9.229651, 19.395391], [8.064964, 7.856309, 21.298775], [-1.230239, 7.642127, 17.684005], [0.31541, 6.21004, 19.55642], [-1.213482, 4.787435, 21.445238], [1.881858, 4.721408, 17.736341], [3.409296, 3.250138, 19.598438], [1.860352, 1.668206, 21.344782], [4.939757, 1.773602, 17.74242], [6.542321, 0.269501, 19.515593], [-1.279666, 16.929028, 21.159852], [1.893462, 17.167495, 17.64623], [0.403613, 0.157217, 19.462186], [5.029829, 16.895302, 21.179193], [-4.323862, 17.050072, 17.546214]]}}, "notes_on_the_results": {"warnings": ["One barrier is too near zero for this method to settle the type of alignment.", "In this cell HgI₂ ripples by 0.5 Å from crest to trough, in r²SCAN+rVV10. The spacing is between the faces' mean heights, and the binding is against the sheets held in that shape."]}, "run_times": ["relaxation in r²SCAN+rVV10, in our DFT code (111 atoms): 324 s on 32 vCPUs (Intel Xeon).", "single point in r²SCAN+rVV10, in our DFT code (111 atoms): 101 s on 32 vCPUs (Intel Xeon).", "single point in r²SCAN+rVV10, in our DFT code, 2 runs (36 to 75 atoms): 61 to 176 s each on 16 vCPUs (Intel Xeon)."]}